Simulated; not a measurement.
{"formula": "Pm6IrO12", "space_group": "R-3", "property": "magnetic ordering temperature, exchange couplings and magnons", "method": {"name": "r²SCAN fit to collinear orders' energies, with a classical Monte Carlo", "program": "Our DFT code and UppASD 6.0.2", "known_error": "On insulators in our tests, it came within a quarter of the measured ordering temperature for 8 of 17, and was mostly too high."}, "notes": ["These values belong to the calculated collinear order, which may well not be the real one, and another order would have others.", "The couplings are from the energies of collinear orders, with the relaxed crystal held. 6 runs were made, in cells of up to 38 atoms. The k-meshes have 18 to 27 points.", "The Curie–Weiss temperature is much rougher than an ordering temperature, and can have the wrong sign where couplings compete.", "With the same couplings, quantum spins S would have mean-field and Curie–Weiss temperatures (S + 1)/S times as large as these classical ones.", "The values leave out spin–orbit coupling.", "The remaining notes are on the crystal's structure and ground state.", "Pm is calculated as trivalent, with its 4f electrons held in the core, so their moment and levels are left out. Its PAW file is pslibrary's, regenerated with an added f projector that was set by agreement with VASP.", "With spin–orbit coupling a gap in r²SCAN is usually too narrow, so it needn't be nearer the real one than the gap without.", "The ground state's values with spin–orbit coupling are our DFT code's without it, plus the changes that VASP finds in r²SCAN, since our DFT code can't add it with our PAW files that hold 4f electrons in the core.", "The magnetic orders were compared without spin–orbit coupling, which is strong on Ir, and can change which is lowest.", "r²SCAN can choose the wrong magnetic order, or give one to a crystal that really has none."], "caution": "Some of these results are doubtful; see the notes after them.", "structure": {"cell": {"a": 10.06, "c": 9.643}, "sites": [["Pm", "18f", 0.0461, 0.2567, 0.6451], ["Ir", "3a", 0, 0, 0], ["O", "18f", 0.0366, 0.226, 0.4033], ["O", "18f", 0.0425, 0.1817, 0.892]], "relaxed_in": "r²SCAN", "starting_structure": "a calculated one from the Alexandria database"}, "values": {"neel_temperature_without_4f_moments_K": null}, "ground_state": {"method": "r²SCAN", "program": "our DFT code", "energy_above_hull_meV_per_atom": 0, "magnetic_order_without_4f_moments": "antiferromagnetic"}, "notes_on_the_results": {"notes": ["The fit is too poor for any of the figures below to be given as a value. Such a misfit comes from couplings of more than two spins, from orbitals that are filled differently in different orders, or from longer couplings than could be fitted.", "They are fitted to E = −Σ J e·e over pairs of unit vectors, so a positive J favours parallel spins. There are 2 couplings, out to 8.7 Å, which take in those of longer bonds. Of the couplings, 1 is too small to tell from none, and taken as none. The fit misses the energies by 0.58 meV per spin, where those energies span 2.2 meV per spin. The spins are Ir 3.0 μB, by the orders' net moments. The 4f spins of Pm are left out, since those electrons are held in the core. So these results are for the other spins alone. In the real crystal the 4f spins couple to those, which can change the order, its temperature and its magnons, most where the other spins' own couplings are weak.", "The chief couplings in meV, each with the first atom's number of such neighbours and how their spins lie: Ir–Ir −0.38 (6 at 8.66 Å, 67% opposed).", "All of one atom's couplings add up to: Ir +0.76 meV. In such a sum each counts as positive where it favours this order. In the model, parallel spins lie 1.5 meV per spin above this order, with the structure held.", "Cooled in UppASD, the model ends in a spiral or canted state, 0.76 meV per spin below this order. That gain is 66.7% of the cooled state's energy. In that state the Ir–Ir pairs at 8.66 Å that are parallel in this order have a mean cosine of −1.00. The gain is under twice what the fit misses its own energies by, so it doesn't show which state is really lower.", "In a classical Monte Carlo (UppASD) the cooled state orders at 6.4 K, against 8.8 K in mean field. That state isn't the collinear order that was calculated. The order's stiffness depends on distant couplings, which stand in for all longer ones, so the Monte Carlo's figure is rough. The Curie–Weiss temperature is −8.8 K for these classical spins.", "The remaining notes are on the crystal's structure and ground state.", "The ground state's band edges weren't searched for again with spin–orbit coupling, so its gap with that may be too wide.", "Without a U, the gap in r²SCAN of a compound with moments on an open d shell can be several times too narrow."]}, "run_times": {"this_property": ["Our DFT code, r²SCAN single point, 6 runs (38 atoms, spin-polarised): from 15 s (18 k-points) to 20 s (24 k-points) on 16 vCPUs, summing to 1.7 min.", "UppASD, classical Heisenberg Monte Carlo temperature scan with the model's ground state (2 spins and 6 couplings per cell, supercells of some thousands of spins): 18 s on 16 vCPUs (Intel Xeon).", "Together these used 32 vCPU-minutes."]}}